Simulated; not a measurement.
{"formula": "BaIn2O4", "space_group": "P2_1/m", "property": "point defect", "of": {"defect": "interstitial H"}, "method": {"name": "r²SCAN supercell at one k-point, searched from several starting structures in PBEsol, corrected for its size, and set against HSE06's band edges", "program": "VASP 6.6.1, with our DFT code for the band edges and the permittivity, and pydefect 0.10.1 for the correction", "known_error": "Hydrogen's levels were 0.07 eV from measured ones on average in eight semiconductors, though in wide gaps it came out deep where a shallow state is also seen; formation energies were 0.5 eV off for Schottky and Frenkel pairs, nearly all in halides, and a like calculation of neutral oxygen vacancies was 0.8 eV off."}, "notes": ["Charges from +1 to −1 were calculated, in a supercell of 70 atoms whose images lie 10.2 Å apart. There, at one mean-value k-point, away from Γ, VASP relaxed eleven defect structures with PBEsol, and then, with r²SCAN, the best at each charge that the defect held. A relaxation stops, often at its first step in the second functional, once it is predicted to gain under 4 meV more in the first or 8 meV in the second, and that gain is counted. One that runs out of steps may have up to 50 meV left. The size correction (after Kumagai and Oba) uses a static permittivity of 10.5 to 13.6 by axis.", "Only its likeliest places were calculated, so a lower one may have been missed. Only the nearest neighbours are listed, so longer bonds may be left out. HSE06 often makes so wide a gap too narrow, by a few tenths of an eV or, in the widest, by over 2 eV, so levels may lie further from one edge or both than is given, and one just inside the true gap may be missed. The edges' error also passes into the formation energies of charged states, and of those with a shallow or localised carrier.", "The remaining notes are on the crystal's structure and ground state.", "The gap in r²SCAN is typically 20 to 30% too narrow, by our tests."], "values": {"host_band_gap_eV": 3.7, "stable_charges": [1, -1], "transition_levels": [{"charges": "+1/-1", "above_valence_band_eV": 3.5, "below_conduction_band_eV": 0.2}], "formation_energy_with_fermi_level_at_valence_band_top_eV": {"+1": -1.88, "-1": 5.12}, "formation_energy_with_fermi_level_in_mid_gap_eV": -0.03, "growth_for_these_energies": {"favours_the_defect": "most", "chemical_potentials_from_elements_at_0_K_eV": {"H": -0.71}, "in_equilibrium_with": ["H₂ gas at 1000 K and 1 bar"]}}, "structure": {"cell": {"a": 6.379, "b": 4.352, "c": 8.09, "beta": 101.19}, "sites": [["Ba", "2e", 0.2315, 0.25, 0.4267], ["In", "2e", 0.3457, 0.25, 0.8684], ["In", "2e", 0.8442, 0.25, 0.8883], ["O", "2e", 0.0396, 0.25, 0.6946], ["O", "2e", 0.1454, 0.25, 0.0702], ["O", "2e", 0.5593, 0.25, 0.6895], ["O", "2e", 0.6376, 0.25, 0.0693]], "relaxed_in": "r²SCAN", "starting_structure": "a calculated one from the Open Quantum Materials Database"}, "ground_state": {"method": "r²SCAN", "program": "our DFT code", "energy_above_hull_meV_per_atom": 0, "magnetic_order": "none"}, "notes_on_the_results": {"notes": ["Aligned by the mean electrostatic potential, HSE06's valence-band top lies 0.72 eV below r²SCAN's, and its conduction-band bottom 0.21 eV above r²SCAN's, whose gap is 2.78 eV with the supercell's settings. Unless it is said below, a deep level stays put while those edges move, so its depth changes by that edge's shift.", "The level (+1/−1) takes more than one electron at once (negative U), and there the charge 0 lies 0.17 eV higher by a hydrogen-like estimate.", "At a charge of +1, it has 1 O at 0.97 Å. At a charge of −1, it has 3 Ba at 2.51 to 2.90 Å, 7 O at 2.71 to 2.98 Å and 2 In at 2.98 to 3.01 Å.", "H₂ is taken as no richer than at 1000 K and 1 bar, and all else is at 0 K. Steam and hydrogen's other gaseous compounds are counted only as solids at 0 K, so in a crystal that hydrogen reduces easily the true formation energy is higher. With the Fermi level less than 1.88 eV above the valence-band top its energy is below zero, so it would form until it had pushed the Fermi level back."]}, "run_times": {"this_property": ["Our DFT code, r²SCAN single point (14 atoms, 48 k-points): 9 s on 4 vCPUs (AMD EPYC).", "Our DFT code, HSE06 single point with band energies (14 atoms, 50 k-points, bands at 1 k-point): 73 s on 16 vCPUs (AMD EPYC).", "Our DFT code, r²SCAN single point with band energies (14 atoms, 80 k-points, bands at 4 k-points): 11 s on 4 vCPUs (AMD EPYC).", "Our DFT code, r²SCAN DFPT Γ-point phonons, permittivity and Born charges with their ground state (14 atoms, 72 k-points, further k-points of its own for the field's response): 38 s on 16 vCPUs (AMD EPYC).", "pydefect, finite-size charge corrections, 15 runs: 2 to 3 s each on 4 vCPUs (AMD EPYC), summing to 37 s.", "Its runs, timed or not, include those on the perfect crystal, and any on an element, but not those behind its hull of competing phases."]}}